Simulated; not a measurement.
{"formula": "Ta2VSe2S4", "space_group": "Cm", "property": "effective masses", "method": {"name": "r²SCAN+rVV10 without spin–orbit coupling or phonons, as the bare bands' conductivity masses, averaged over each edge's carriers at 300 K", "program": "The DFT code and BoltzTraP2 26.3.1"}, "notes": ["The layers lie in the ab plane.", "A carrier's mass is the harmonic mean over directions.", "The distance to the next band is the least at one k-point, among the states within 0.1 eV of the edge.", "The masses are averaged over magnetic domains.", "Spin–orbit coupling on its heavy atoms can change the masses markedly.", "The moments are held in their order, which a real crystal may have lost at 300 K. Another order, even of nearly the same energy, can halve or double a heavy mass.", "Values are capped at 50 mₑ. A heavier mass is only rough, and the interpolation's noise can make it far too light.", "The magnetic cell is 4 times as large as the crystal's primitive cell. That folds the bands, so the next band can be the same one, brought from another wavevector.", "The remaining notes are on the crystal's structure and ground state.", "Without a U, the gap in r²SCAN+rVV10 of a compound with moments on an open d shell can be several times too narrow.", "r²SCAN+rVV10 can choose the wrong magnetic order, or give one to a crystal that really has none."], "caution": "Some of these results are doubtful; see the notes after them.", "structure": {"cell": {"a": 5.779, "b": 10.02, "c": 6.564, "beta": 107.03}, "sites": [["Ta", "4b", 0, 0.1649, 0], ["V", "2a", 0.4948, 0, 0.0025], ["Se", "4b", 0.2522, 0.3353, 0.2703], ["S", "2a", 0.0881, 0, 0.7565], ["S", "2a", 0.2492, 0, 0.2441], ["S", "4b", 0.0836, 0.3358, 0.7646]], "relaxed_in": "r²SCAN+rVV10", "starting_structure": "a calculated one, made by putting other elements into a structure from the Materials Project or the Crystallography Open Database and relaxing it with the learned potential PET-OMat"}, "values": {"electron_mass_mₑ": 4.5, "electron_masses_by_direction_mₑ": {"along a": 2.1, "along b": 5.6, "normal to the ab plane": "over 50"}, "electron_mass_within_layers_mₑ": 3.0, "electron_density_of_states_mass_mₑ": 8.7, "effective_density_of_conduction_states_at_300_K_per_cm3": 6.5e+20, "distance_to_the_next_conduction_band_of_its_spin_eV": 0.01, "hole_mass_mₑ": 5.1, "hole_masses_by_direction_mₑ": {"along a": 3.1, "along b": 4.1, "normal to the ab plane": 45}, "hole_mass_within_layers_mₑ": 3.5, "hole_density_of_states_mass_mₑ": 6.9, "effective_density_of_valence_states_at_300_K_per_cm3": 4.5e+20, "distance_to_the_next_valence_band_of_its_spin_eV": 0.01}, "ground_state": {"method": "r²SCAN+rVV10", "program": "dft", "energy_above_hull_meV_per_atom": 30, "magnetic_order": "antiferromagnetic"}, "notes_on_the_results": {"notes": ["Electrons: 2.08 mₑ along a, 5.56 along b and 94 normal to the ab plane, with a harmonic mean of 4.46. Within the layers the mass runs from 2.08 mₑ along a to 5.56 along b, with a harmonic mean of 3.02. Their density-of-states mass, with all bands and valleys, is 8.74 mₑ. At the edge's own wavevector, the next band of its spin lies 0.07 eV higher. Among the states within 0.1 eV of the edge, that vertical distance falls to about 0.01 eV.", "HSE06 puts a band edge in another valley, so the masses may differ from these.", "The gap of these bands, 0.52 eV, is well under HSE06's, 1.02, but HSE06 can overstate the gaps of such compounds, so either may be the nearer.", "The real crystal may be a metal, without these band edges.", "The remaining notes are on the crystal's structure and ground state.", "The crystal's relaxation moved far from the starting structure.", "A non-collinear magnetic order, of which none was calculated, is likely to be lower."], "on_the_method": {"known_error": "We have no test on magnets or on bands as narrow as its electrons' and holes', whose masses depend strongly on the functional, and whose real carriers often hop as small polarons."}}, "run_times": {"this_property": ["r²SCAN+rVV10 single point with band energies, 9 runs (36 atoms, 72 k-points, spin-polarised): from 63 s (bands at 1 k-point) to 6.2 min (bands at 267 k-points) on 16 vCPUs, summing to 40 min.", "BoltzTraP2, band interpolation and Boltzmann transport (36 atoms, 28 bands, 562 irreducible k-points): 11 s on 4 vCPUs (AMD EPYC).", "Together these used 11 vCPU-hours."]}}